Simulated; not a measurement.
{"formula": "Ba10Sn5Te14S6", "space_group": "Pm", "property": "orbital make-up of the electronic states", "method": {"name": "r²SCAN+rVV10, with Löwdin's projections of the states", "program": "our DFT code", "known_error": "In our tests on 61 crystals, our DFT code and VASP agreed within 0.05 eV on a centre and 1 point on a share nine times in ten, but another choice of orbitals often changes a share by 10 to 60% of itself, and typically moves a centre by 0.1 eV, or by 0.3 for an early metal's d and 0.7 for a metal's p."}, "notes": ["Our DFT code projects the states on free atoms' orbitals, made orthogonal by Löwdin's method, and our own script averages over energy, so counts and shares are approximate.", "A shell's centre is the mean energy of the middle 80% of its filled states, over all its element's atoms, and its marks are the means around their 10% and 90% points. Its count includes its share of the bonds, so a formally empty shell has one too.", "Energies are from the valence-band top, and states are counted down to −17 eV. A shell may have gaps between its marks, so its centre is a mean and needn't be a level. Weight in a distant band can pull a mark far out, and the centre too.", "The shares of the highest filled and the lowest empty state are means over any states that are degenerate with them. Those within 0.3 eV can differ, since a flatter band nearby can outweigh that state.", "The rest of the states lies in shells that aren't named, such as most elements' outer s, or in no orbital, as between the atoms. Most metals' empty p shells aren't projected on, so their neighbours' counts and shares take in part of that weight.", "The empty d shell of Ba is projected on for the shares, and not for the counts.", "The d shell of Ba is wide enough to take in part of the neighbours' states, so its weight in the filled states can be too high.", "These states are calculated without spin–orbit coupling, which would split Ba 5p, Sn 5p and Te 5p.", "The remaining notes are on the crystal's structure and ground state.", "The gap in r²SCAN+rVV10 is typically 20 to 30% too narrow, by our tests.", "With spin–orbit coupling a gap in r²SCAN+rVV10 is usually too narrow, so it needn't be nearer the real one than the gap without."], "caution": "The crystal's structure or ground state is in some doubt; see the notes after the results.", "values": {"filled_shells": {"Ba 5p": {"electrons_per_atom": 6.0, "centre_eV": -12.61, "lower_mark_eV": -13.0, "upper_mark_eV": -11.8}, "Sn 5s": {"electrons_per_atom": 1.3, "centre_eV": -7.58, "lower_mark_eV": -12.1, "upper_mark_eV": -5.6}, "Sn 5p": {"electrons_per_atom": 2.2, "centre_eV": null, "lower_mark_eV": null, "upper_mark_eV": -1.7}, "Te 5s": {"electrons_per_atom": 1.8, "centre_eV": -9.96, "lower_mark_eV": -10.8, "upper_mark_eV": -7.3}, "Te 5p": {"electrons_per_atom": 4.9, "centre_eV": -1.27, "lower_mark_eV": -3.4, "upper_mark_eV": -0.3}, "S 3p": {"electrons_per_atom": 5.0, "centre_eV": -1.9, "lower_mark_eV": -4.0, "upper_mark_eV": -0.7}}, "shares_within_0.3_eV_of_the_valence_band_top_percent": {"Te 5p": 81, "S 3p": 9, "Ba 5d": 6, "Sn 5p": 1, "the rest": 2}, "shares_within_0.3_eV_of_the_conduction_band_bottom_percent": {"Te 5p": 36, "Sn 5s": 31, "Ba 5d": 17, "S 3p": 9, "Sn 5p": 1, "Te 5s": 1, "the rest": 5}, "shares_of_the_highest_filled_state_percent": {"Te 5p": 78, "S 3p": 16, "Ba 5d": 1, "Sn 5p": 1, "the rest": 3}, "shares_of_the_lowest_empty_state_percent": {"Sn 5s": 36, "Te 5p": 34, "Ba 5d": 18, "S 3p": 7, "the rest": 4}}, "structure": {"cell": {"a": 7.059, "b": 11.123, "c": 33.194, "beta": 93.69}, "sites": [["Ba", "1a", 0, 0, 0], ["Ba", "1a", 0.1697, 0, 0.603], ["Ba", "1a", 0.3491, 0, 0.195], ["Ba", "1a", 0.5535, 0, 0.7988], ["Ba", "1a", 0.7605, 0, 0.3992], ["Ba", "1b", 0.0373, 0.5, 0.8645], ["Ba", "1b", 0.2544, 0.5, 0.4703], ["Ba", "1b", 0.4471, 0.5, 0.0666], ["Ba", "1b", 0.661, 0.5, 0.6724], ["Ba", "1b", 0.8505, 0.5, 0.2683], ["Ba", "2c", 0.0941, 0.2603, 0.7372], ["Ba", "2c", 0.31, 0.2489, 0.3322], ["Ba", "2c", 0.5109, 0.2403, 0.9367], ["Ba", "2c", 0.7147, 0.2499, 0.5342], ["Ba", "2c", 0.9006, 0.2497, 0.1313], ["Sn", "1a", 0.1278, 0, 0.8779], ["Sn", "1a", 0.3305, 0, 0.4783], ["Sn", "1a", 0.5215, 0, 0.0692], ["Sn", "1a", 0.7291, 0, 0.6791], ["Sn", "1a", 0.925, 0, 0.2761], ["Sn", "1b", 0.1027, 0.5, 0.5895], ["Sn", "1b", 0.2901, 0.5, 0.185], ["Sn", "1b", 0.5193, 0.5, 0.7874], ["Sn", "1b", 0.6975, 0.5, 0.387], ["Sn", "1b", 0.8986, 0.5, 0.9853], ["Te", "1a", 0.0468, 0, 0.7961], ["Te", "1a", 0.25, 0, 0.396], ["Te", "1a", 0.6586, 0, 0.5967], ["Te", "1a", 0.8389, 0, 0.194], ["Te", "1b", 0.0727, 0.5, 0.3698], ["Te", "1b", 0.2715, 0.5, 0.9664], ["Te", "1b", 0.4773, 0.5, 0.5722], ["Te", "1b", 0.6651, 0.5, 0.1682], ["Te", "2c", 0.0049, 0.2008, 0.916], ["Te", "2c", 0.1848, 0.2994, 0.2257], ["Te", "2c", 0.2065, 0.1993, 0.5171], ["Te", "2c", 0.4024, 0.3031, 0.8289], ["Te", "2c", 0.3869, 0.197, 0.1083], ["Te", "2c", 0.5887, 0.3003, 0.4278], ["Te", "2c", 0.5906, 0.2002, 0.7155], ["Te", "2c", 0.7944, 0.3001, 0.027], ["Te", "2c", 0.8021, 0.1998, 0.3148], ["Te", "2c", 0.9922, 0.3, 0.63], ["S", "1a", 0.0704, 0, 0.6923], ["S", "1a", 0.2693, 0, 0.2856], ["S", "1a", 0.4612, 0, 0.9966], ["S", "1a", 0.472, 0, 0.8882], ["S", "1a", 0.6745, 0, 0.4887], ["S", "1a", 0.8609, 0, 0.0852], ["S", "1b", 0.1076, 0.5, 0.1206], ["S", "1b", 0.321, 0.5, 0.7247], ["S", "1b", 0.5136, 0.5, 0.3224], ["S", "1b", 0.7079, 0.5, 0.9221], ["S", "1b", 0.8516, 0.5, 0.7705], ["S", "1b", 0.9193, 0.5, 0.5249]], "relaxed_in": "r²SCAN+rVV10", "starting_structure": "a calculated one from the Open Quantum Materials Database"}, "ground_state": {"method": "r²SCAN+rVV10", "program": "our DFT code", "energy_above_hull_meV_per_atom": 2, "magnetic_order": "none"}, "notes_on_the_results": {"notes": ["Part of Sn 5p lies far down, among the s bands, which pull its lower mark down to −10.8 eV, and can pull its centre too, which comes out at −4.36 eV, so neither is given as a value.", "The highest energy at which Ba 5p holds most of the states is −12.33 eV, and the next band begins 0.10 eV above that.", "The remaining notes are on the crystal's structure and ground state.", "The ground state's band edges weren't searched for again with spin–orbit coupling, so its gap with that may be too wide."]}, "run_times": {"this_property": ["Our DFT code, r²SCAN+rVV10 single point with density of states, 2 runs (70 atoms, 36 k-points, 120-point k-mesh for the density of states): 80 to 91 min each on 16 vCPUs (Intel Xeon).", "Of these, the runs added for the analysis of the shells (methods run: r²SCAN+rVV10) used 24 vCPU-hours.", "Of these, the runs added for the analysis of the band edges (methods run: r²SCAN+rVV10) used 21 vCPU-hours.", "A calculation may also rest on runs that weren't added for it."]}}